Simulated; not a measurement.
{"formula": "VIrPd2", "space_group": "Ama2", "property": "Mössbauer parameters", "of": {"nucleus": "193Ir"}, "method": {"name": "r²SCAN", "program": "dft", "known_error": "These runs use the DFT code's usual PAW data, as the ground state did."}, "notes": ["The hyperfine field rests on the calculated magnetic order, leaves out its orbital and dipolar parts, which can be as large, and isn't given as a value. It has hardly been tested at this nucleus, and may be several times off.", "Spin–orbit coupling is left out, which can move the gradients at and beside Ir. In our tests it moved some heavy elements' by next to nothing, and Bi's in Bi₂Se₃ by over half.", "The gradients are those of the magnetic state, whose order, uneven filling of the orbitals or slight distortion can give a site a gradient or an asymmetry that the structure's symmetry forbids.", "Where the asymmetry is near 1, the signs and Vzz's axis say little.", "The remaining notes are on the crystal's structure and ground state.", "r²SCAN can give a metal moments that are too large, or that the real one lacks, and can choose the wrong order."], "caution": "The crystal's structure or ground state is in some doubt; see the notes after the results.", "structure": {"cell": {"a": 4.377, "b": 9.403, "c": 5.509}, "sites": [["V", "4b", 0.25, 0.1608, 0], ["Ir", "4b", 0.25, 0.4184, 0.2565], ["Pd", "4b", 0.25, 0.1677, 0.5063], ["Pd", "4b", 0.25, 0.4129, 0.7515]], "relaxed_in": "r²SCAN", "starting_structure": "a calculated one from the Open Quantum Materials Database"}, "values": {"sites": {"Ir": {"isomer_shift_mm_per_s": 0.76, "quadrupole_splitting_mm_per_s": -1.27, "Vzz_1e21_V_per_m2": -7.3, "asymmetry": 0.9, "Vzz_axis": "along a", "contact_hyperfine_field_T": null}}}, "ground_state": {"method": "r²SCAN", "program": "dft", "energy_above_hull_meV_per_atom": 86, "magnetic_order": "antiferromagnetic", "kind_of_order_is_decided_in_this_method": false}, "notes_on_the_results": {"notes": ["The parameters are for atoms at rest. Velocities are for the γ ray of 73 keV. The splitting has the sign of eQVzz, for the ground level's tabulated quadrupole moment Q of +751 mb (Stone, IAEA, INDC(NDS)-0833, 2021).", "At Ir the calculation gives a contact hyperfine field of size 11.8 T.", "By Löwdin's projections in the DFT code, Ir's d orbitals hold 7.95 electrons, and dxy + dx²−y² − (dxz + dyz)/2 − dz² is +0.06, with z along the axis of Vzz. These counts move charge from anions to cations, so they compare only between sites with like neighbours, and to about 0.03 electron. A positive imbalance makes Vzz more positive, but uneven p orbitals, which aren't counted, often outweigh it.", "The isomer shift is against Ir metal, from the density at the nucleus by a straight line that is fitted to the measured shifts of 7 sites. So few sites make the known error itself unsure, and five of them are complex ions, which we calculated in salts of our own choice.", "The remaining notes are on the crystal's structure and ground state.", "The magnetic order is undecided, since the lowest states are too close to rank with confidence."]}, "run_times": {"this_property": ["r²SCAN single point with electric field gradients (16 atoms, 864 k-points, spin-polarised): 4.2 min on 16 vCPUs (Intel Xeon).", "r²SCAN single point with electric field gradients on a coarser k-mesh as a check (16 atoms, 405 k-points, spin-polarised): 2.6 min on 16 vCPUs (Intel Xeon).", "r²SCAN single point (16 atoms, 384 k-points, spin-polarised): 96 s on 16 vCPUs (AMD EPYC).", "Together these used 2.2 vCPU-hours."]}}